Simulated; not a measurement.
{"formula": "KCuHg2Br6", "space_group": "P1", "property": "Bader charges", "method": {"name": "r²SCAN+rVV10, with Bader's analysis of the density", "program": "our DFT code", "known_error": "In our tests on over 100 crystals, our DFT code's and VASP's mean charges of an element differed by 0.01 e in the median, and by about 0.3 e at most, in perchlorates, where our DFT code's match a calculation with all the electrons."}, "notes": ["Sites are numbered by element in the order of the structure's list, and are given only where an element's atoms differ by 0.05 e or more.", "A Bader charge is not an oxidation state: in a salt it's usually smaller, and in an alloy it also counts how the atoms share the space.", "Our own script averages the atoms' charges, and gives any maximum of the density on a bond between two like atoms of a non-metal or metalloid to those atoms.", "The values leave out spin–orbit coupling.", "The remaining notes are on the crystal's structure and ground state.", "r²SCAN binds monovalent Cu in halides too weakly against divalent Cu and the metal, by 0.3 to 0.5 eV for each Cu atom in our tests against measurement. So it makes the real CuCl, CuBr and CuI unstable, and halides with less Cu too stable.", "r²SCAN+rVV10 puts Cu's and Ag's filled d levels too high, so such a compound's gap is typically 1 to 2 eV too narrow, and can close."], "caution": "The crystal's structure or ground state is in some doubt; see the notes after the results.", "values": {"mean_charges_e": {"K": 0.86, "Cu": 0.56, "Hg": 0.69, "Br": -0.46}, "charges_of_unlike_sites_e": {"Br1": -0.47, "Br2": -0.54, "Br3": -0.56, "Br4": -0.42, "Br5": -0.38, "Br6": -0.42}, "mean_basin_volumes_Å3": {"K": 22.2, "Cu": 15.8, "Hg": 25.8, "Br": 37.6}}, "structure": {"cell": {"a": 6.989, "b": 7.299, "c": 7.397, "alpha": 115.49, "beta": 99.38, "gamma": 102.51}, "sites": [["K", "1a", 0, 0, 0], ["Cu", "1a", 0.2838, 0.8093, 0.437], ["Hg", "1a", 0.3452, 0.4947, 0.7706], ["Hg", "1a", 0.6211, 0.4808, 0.2957], ["Br", "1a", 0.0949, 0.6371, 0.6121], ["Br", "1a", 0.1451, 0.0795, 0.4645], ["Br", "1a", 0.1946, 0.484, 0.0961], ["Br", "1a", 0.5653, 0.09, 0.1282], ["Br", "1a", 0.6439, 0.8536, 0.5555], ["Br", "1a", 0.7129, 0.5347, 0.93]], "relaxed_in": "r²SCAN+rVV10", "starting_structure": "a calculated one from the Alexandria database"}, "ground_state": {"method": "r²SCAN+rVV10", "program": "our DFT code", "energy_above_hull_meV_per_atom": 52, "magnetic_order": "none"}, "notes_on_the_results": {"notes": ["The remaining notes are on the crystal's structure and ground state.", "The crystal's relaxation moved far from the starting structure."]}, "run_times": {"this_property": ["Our DFT code, r²SCAN+rVV10 single point with Bader charges (10 atoms, 140 k-points): 33 s on 16 vCPUs (Intel Xeon)."]}}